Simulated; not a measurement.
{"formula": "Ba3Sc2O5Se", "space_group": "P4/mmm", "property": "relaxed structure and formation energy", "method": {"name": "r²SCAN", "program": "dft", "known_error": "On oxides and halides in our tests, it missed measured formation enthalpies by 0.07 eV per atom and volumes by 1% on average. Its competing phases and elements may have used any of our builds. Put on one zero, their energies agreed within 0.13 meV per atom in nine of ten, but about one magnetic run in fifty ended in another state."}, "notes": ["A learned potential took the relaxation's first steps, and DFT finished it. No distortion of lower symmetry was looked for, except any that an order of spins or orbitals brings, so the crystal may be unstable against one.", "The hull is built from a list of measured and predicted phases of these elements, in the same method. Most of those were relaxed by a learned potential and then loosely by DFT, which in a few left the potential's cell as it was.", "In our tests the cohesive energies of 22 transition metals missed by 0.4 eV per atom on average, and a compound carries its elements' errors in proportion.", "A label such as Ba1 counts that element's sites, in the structure's order.", "Our list of phases has no other structure of this formula, so none was compared.", "The gap in r²SCAN is typically 20 to 30% too narrow, by our tests."], "values": {"formation_energy_eV_per_atom": -3.263, "energy_above_hull_meV_per_atom": 0, "cohesive_energy_eV_per_atom": 6.07, "band_gap_eV": 2.87, "gap_is_direct": false, "least_direct_gap_eV": 3.02, "density_g_per_cm3": 5.47, "volume_Å3_per_atom": 18.24, "magnetic_order": "none", "dimensions_of_bonding": 3, "is_polar": false, "nearest_neighbours_Å": {"Sc–O": 1.98, "Ba–O": 2.7, "Ba–Se": 3.46}, "neighbours": {"Ba1": "12 O (4 at 2.95 and 8 at 3.07 Å) [BaO₁₂ cuboctahedron]", "Ba2": "4 O at 2.70 Å and 4 Se at 3.46 Å [BaO₄Se₄ square antiprism]", "Sc": "5 O (1 at 1.98 and 4 at 2.10 Å), 8 Ba at 3.55 Å and 1 Se at 3.79 Å", "O1": "2 Sc at 1.98 Å (180° apart) and 4 Ba at 2.95 Å", "O2": "2 Sc at 2.10 Å (165° apart) and 4 Ba (2 at 2.70 and 2 at 3.07 Å)", "Se": "8 Ba at 3.46 Å and 2 Sc at 3.79 Å"}, "shortest_distances_of_other_pairs_Å": {"Ba–Ba": 3.62, "Sc–Sc": 3.95}, "lowest_mixture_of_other_formulas": [{"formula": "Ba3Sc4O9", "space_group": "R-3", "share_of_atoms": 0.485, "formation_energy_eV_per_atom": -3.522, "structure_is_by_analogy": true}, {"formula": "Ba3Sc2O6", "space_group": "I4/mmm", "share_of_atoms": 0.333, "formation_energy_eV_per_atom": -3.325, "structure_is_from": "OQMD"}, {"formula": "BaSe", "space_group": "Fm-3m", "share_of_atoms": 0.182, "formation_energy_eV_per_atom": -2.389, "structure_is_from": "the Materials Project"}], "energy_above_that_mixture_meV_per_atom": -13}, "structure": {"cell": {"a": 4.169, "c": 11.54}, "sites": [["Ba", "1a", 0, 0, 0], ["Ba", "2g", 0, 0, 0.3431], ["Sc", "2h", 0.5, 0.5, 0.1713], ["O", "1c", 0.5, 0.5, 0], ["O", "4i", 0, 0.5, 0.195], ["Se", "1d", 0.5, 0.5, 0.5]], "relaxed_in": "r²SCAN", "before_relaxation": {"source": "a calculated one, made by putting other elements into a structure from the Materials Project or the Crystallography Open Database and relaxing it with the learned potential PET-OMat", "space_group": "P4/mmm", "cell": {"a": 4.203, "c": 11.726}, "sites": [["Ba", "1a", 0, 0, 0], ["Ba", "2g", 0, 0, 0.3433], ["Sc", "2h", 0.5, 0.5, 0.1701], ["O", "1c", 0.5, 0.5, 0], ["O", "4i", 0, 0.5, 0.1948], ["Se", "1d", 0.5, 0.5, 0.5]]}}, "notes_on_the_results": {"notes": ["Through its 12 O, Ba1 shares faces with 6 Ba and 8 Sc, and corners with 12 Ba. Through its 4 O and 4 Se, Ba2 shares faces with 6 Ba and 4 Sc, edges with 4 Ba, and corners with 12 Ba and 4 Sc. Through its 5 O and 1 Se, Sc shares faces with 8 Ba, and corners with 4 Ba and 6 Sc (Sc–O/Se–Sc 165 to 180°).", "The formation energy is relative to bcc Ba, hcp Sc (ferromagnetic in r²SCAN, unlike the real metal; the moments lower that metal by about 40 meV per Sc atom), O₂ molecules and trigonal Se.", "The relaxed crystal is itself among the listed phases, one from our own calculations.", "No moments survive from a start with parallel spins.", "The band gap is indirect, from Γ to M. The least direct gap lies at Γ."]}, "run_times": {"relaxation_and_ground_state": ["The learned potential PET-MAD, first guess at the structure, which DFT may not use (11 atoms): 15 s on 4 vCPUs (Intel Xeon).", "r²SCAN single point, 2 runs (11 atoms): 10 s (50 k-points, spin-polarised) and 14 s (196 k-points) on 4 vCPUs (Intel Xeon Platinum 8488C).", "r²SCAN relaxation (11 atoms, 50 k-points, 5 steps): 9 s on 4 vCPUs (Intel Xeon 6975P-C).", "r²SCAN single point with band energies, 2 runs (11 atoms, 50 k-points): 4 s (bands at 9 k-points) and 11 s (bands at 41 k-points) on 4 vCPUs.", "Together these used 4.2 vCPU-minutes."]}}